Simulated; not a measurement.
{"formula": "Ti2Fe4Ga3", "space_group": "P-3m1", "property": "Bader charges", "method": {"name": "r²SCAN, with Bader's analysis of the density", "program": "our DFT code", "known_error": "In our tests on over 100 crystals, our DFT code's and VASP's mean charges of an element differed by 0.01 e in the median, and by about 0.3 e at most, in perchlorates, where our DFT code's match a calculation with all the electrons."}, "notes": ["Sites are numbered by element in the order of the structure's list, and are given only where an element's atoms differ by 0.05 e or more.", "A Bader charge is not an oxidation state: in a salt it's usually smaller, and in an alloy it also counts how the atoms share the space.", "Our own script averages the atoms' charges, and gives any maximum of the density on a bond between two like atoms of a non-metal or metalloid to those atoms.", "Electrons between the atoms, as in an electride, count as an atom's unless the density has a maximum there.", "The remaining notes are on the crystal's structure and ground state.", "r²SCAN puts the magnetic metals Cr, Fe and Co too low in energy beside many of their compounds, so one that has been made can seem unstable, most of all where that element is among its competing phases.", "r²SCAN can give a metal moments that are too large, or that the real one lacks, and can choose the wrong order."], "caution": "The crystal's structure or ground state is in some doubt; see the notes after the results.", "values": {"mean_charges_e": {"Ti": 1.22, "Fe": -0.43, "Ga": -0.25}, "charges_of_unlike_sites_e": {"Fe1": -0.36, "Fe2": -0.49}, "mean_basin_volumes_Å3": {"Ti": 10.0, "Fe": 13.6, "Ga": 14.5}}, "structure": {"cell": {"a": 4.205, "c": 7.709}, "sites": [["Ti", "2d", "1/3", "2/3", 0.2142], ["Fe", "2c", 0, 0, 0.3443], ["Fe", "2d", "1/3", "2/3", 0.8969], ["Ga", "1a", 0, 0, 0], ["Ga", "2d", "1/3", "2/3", 0.5787]], "relaxed_in": "r²SCAN", "starting_structure": "a calculated one from the Alexandria database"}, "ground_state": {"method": "r²SCAN", "program": "our DFT code", "energy_above_hull_meV_per_atom": 101, "magnetic_order": "antiferromagnetic"}, "notes_on_the_results": {"notes": ["The remaining notes are on the crystal's structure and ground state.", "In its magnetic order, a distortion strains the crystal by up to 0.8% and shifts atoms by up to 0.08 Å, which is averaged out in the structure that is given."]}, "run_times": {"this_property": ["Our DFT code, r²SCAN single point with Bader charges (18 atoms, 576 k-points, spin-polarised): 95 s on 16 vCPUs (AMD EPYC)."]}}